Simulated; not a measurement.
{"material": "amorphous Ge₀.₇Si₀.₃O₂ on 4H-SiC", "family": "amorphous insulators on GaN and silicon carbide", "design": {"channel": "4H-SiC", "host": "Ge", "guest": "Si", "share": 0.3, "nitrogen": 0}, "what": "one cell of amorphous Ge₀.₇Si₀.₃O₂", "formula": "Ge26O74Si11", "method": "Quenched from the melt with the learned potential PET-MAD, which also gave the vibrations, and relaxed with its cell in r²SCAN (our DFT code). The gap with vibrations is from one snapshot, so its difference from the gap at rest is noisy. A gap is at Γ. It passes over one filled level for every 20 anions, and up to as many empty ones that are spread over fewer than ten atoms. The optical permittivity is from r²SCAN in VASP.", "check_against_measurements": {"summary": "Barriers for holes were compared with 18 photoemission values from three groups, mostly of simple oxides on GaN. A change of insulator within one group's values was 0.63 eV off, against 1.03 eV for predicting no change, but among the metal oxides alone it was hardly better than predicting no change. Barriers for electrons failed the same check (1.6 eV off, no better than no change), and oxynitrides, the interface's own dipole and the other properties are unchecked.", "properties": {"barrier for holes": {"bar": "missed, with an error in a change of 0.63 eV, where 0.5 was allowed and predicting no change gives 1.03", "least_change_taken_as_resolved": "0.65 eV"}}, "failed": {"barrier for electrons": "an error in a change of 1.63 eV, against a bar of 0.50 and 1.60 for predicting no change"}}, "known_limit": "Against 12 measured cases on GaN and SiC, ten of this method's conduction edges were within about 0.8 eV, as often high as low. MgO's was about 3 eV too low, and that of an oxide of Al and Ti 1.5 eV too high. So a change in the barrier for electrons between insulators was no better than predicting none.", "caveats": ["By our own rule, a cell is partly crystallised if its cations' strongest Bragg peak is over half a perfect crystal's. Glassy ones have 0.15 to 0.4 of it, and some lie between.", "The hybrid's gaps of these glasses can miss those of real films by about 2 eV either way. Silica's is 9.9 eV against a measured 8.9 (Afanas'ev and Stesmans, 2000), and MgO's barriers on GaN are 2.3 eV for holes and 0.1 for electrons, against a measured 1.2 and 2.8 (Supardan and colleagues, 2019)."], "quench_ps": 14.1, "partly_crystallised": false, "density_g_cm3": 3.097, "optical_permittivity_zz": 2.369, "gap_ev": {"r2scan": 4.019, "hse06": 5.221, "dielectric_dependent_pbe0": 7.829, "dielectric_dependent_pbe0_with_vibrations": 7.391}, "cations": {"Ge": {"anions_around": 4.077, "median_bond_angstrom": 1.751}, "Si": {"anions_around": 4.0, "median_bond_angstrom": 1.631}}, "largest_force_left_ev_angstrom": 0.055, "structure_from_learned_potential": {"lattice_angstrom": [[12.195, 0.0, 0.0], [0.0, 12.195, 0.0], [0.0, 0.0, 12.195]], "sites_fractional": [["O", 0.4997, 0.0461, 0.6876], ["O", 0.5897, 0.4166, 0.5216], ["O", 0.9768, 0.9197, 0.2607], ["O", 0.3469, 0.5187, 0.4752], ["Ge", 0.7389, 0.6653, 0.3143], ["Ge", 0.0488, 0.9904, 0.5112], ["Ge", 0.2494, 0.6461, 0.7807], ["Ge", 0.693, 0.9497, 0.9903], ["O", 0.5555, 0.417, 0.2614], ["O", 0.6674, 0.6025, 0.4154], ["O", 0.0849, 0.4633, 0.5736], ["Ge", 0.58, 0.7613, 0.5926], ["O", 0.3043, 0.6859, 0.6536], ["O", 0.9375, 0.6857, 0.9387], ["O", 0.6314, 0.8504, 0.4929], ["Si", 0.6866, 0.2028, 0.6674], ["Ge", 0.5427, 0.0627, 0.8213], ["O", 0.7434, 0.5352, 0.797], ["O", 0.3824, 0.9331, 0.5252], ["Ge", 0.2469, 0.696, 0.1775], ["O", 0.5566, 0.9992, 0.3188], ["Ge", 0.9139, 0.135, 0.6704], ["O", 0.221, 0.1305, 0.853], ["Ge", 0.6993, 0.4011, 0.8122], ["O", 0.316, 0.9356, 0.7721], ["O", 0.3245, 0.9105, 0.3152], ["Ge", 0.6482, 0.9028, 0.3628], ["O", 0.9561, 0.8836, 0.4886], ["O", 0.4474, 0.561, 0.0909], ["O", 0.8456, 0.2056, 0.3572], ["O", 0.2087, 0.3078, 0.4917], ["O", 0.898, 0.1589, 0.8115], ["O", 0.794, 0.5267, 0.5874], ["Ge", 0.7027, 0.7457, 0.1221], ["O", 0.4493, 0.5129, 0.6985], ["O", 0.611, 0.9521, 0.8726], ["O", 0.4279, 0.2799, 0.4648], ["O", 0.6881, 0.7024, 0.6639], ["O", 0.3585, 0.4551, 0.9299], ["Ge", 0.9088, 0.8138, 0.9989], ["Si", 0.586, 0.3042, 0.1854], ["Si", 0.5558, 0.2915, 0.4882], ["O", 0.5545, 0.1771, 0.1974], ["O", 0.5001, 0.6628, 0.5288], ["O", 0.2998, 0.1018, 0.4076], ["O", 0.1195, 0.7053, 0.7969], ["O", 0.7754, 0.1135, 0.627], ["O", 0.4246, 0.0213, 0.1457], ["Si", 0.7784, 0.6105, 0.6903], ["O", 0.7176, 0.6128, 0.1805], ["Si", 0.1213, 0.4012, 0.4602], ["Ge", 0.2507, 0.223, 0.7494], ["O", 0.2304, 0.5038, 0.7547], ["O", 0.0193, 0.3434, 0.3977], ["O", 0.0074, 0.4966, 0.7976], ["O", 0.4999, 0.8245, 0.6906], ["O", 0.4366, 0.1004, 0.9058], ["Si", 0.2949, 0.9687, 0.4282], ["Ge", 0.1089, 0.4388, 0.7129], ["O", 0.7856, 0.4098, 0.3876], ["Si", 0.2935, 0.5262, 0.3523], ["Ge", 0.3941, 0.5904, 0.5899], ["Ge", 0.3084, 0.2084, 0.4994], ["O", 0.3513, 0.4522, 0.2558], ["O", 0.8191, 0.9016, 0.932], ["O", 0.0266, 0.8858, 0.0315], ["Si", 0.5443, 0.0458, 0.192], ["O", 0.1771, 0.9373, 0.4869], ["O", 0.4978, 0.3507, 0.0929], ["O", 0.6379, 0.2511, 0.3922], ["Ge", 0.3109, 0.0229, 0.8915], ["Ge", 0.8957, 0.8639, 0.361], ["O", 0.6402, 0.9825, 0.1239], ["O", 0.6524, 0.1636, 0.7962], ["Ge", 0.4105, 0.9343, 0.6644], ["O", 0.3384, 0.6603, 0.8944], ["O", 0.7202, 0.3031, 0.2023], ["O", 0.5622, 0.3912, 0.8466], ["Ge", 0.96, 0.2227, 0.4411], ["Ge", 0.0765, 0.883, 0.1662], ["O", 0.5822, 0.2128, 0.5918], ["Ge", 0.3118, 0.9352, 0.1594], ["Ge", 0.9917, 0.6404, 0.8142], ["Ge", 0.7803, 0.1836, 0.8907], ["O", 0.7367, 0.3234, 0.6937], ["O", 0.8409, 0.786, 0.1245], ["O", 0.893, 0.6729, 0.7155], ["O", 0.1687, 0.4848, 0.3699], ["Ge", 0.7092, 0.4836, 0.4827], ["O", 0.3382, 0.7943, 0.1318], ["O", 0.0112, 0.033, 0.6461], ["Si", 0.3481, 0.5709, 0.9966], ["O", 0.9438, 0.2459, 0.5836], ["O", 0.2915, 0.6496, 0.3057], ["O", 0.7673, 0.3245, 0.9155], ["O", 0.0368, 0.1042, 0.4241], ["Ge", 0.4267, 0.4212, 0.8077], ["O", 0.1141, 0.7467, 0.1949], ["O", 0.2826, 0.1494, 0.6286], ["O", 0.1292, 0.3001, 0.7395], ["O", 0.6374, 0.801, 0.0146], ["Si", 0.4574, 0.4543, 0.1738], ["O", 0.2777, 0.9499, 0.0037], ["O", 0.3717, 0.2995, 0.7596], ["Si", 0.7503, 0.2931, 0.332], ["O", 0.862, 0.722, 0.3583], ["O", 0.7811, 0.9505, 0.3554], ["O", 0.6542, 0.7838, 0.2693], ["O", 0.7445, 0.0978, 0.9928], ["O", 0.1757, 0.9816, 0.1839], ["O", 0.2414, 0.5924, 0.0746]]}, "structure_after_r2scan": {"lattice_angstrom": [[12.458, 0.258, 0.256], [0.258, 12.42, -0.236], [0.256, -0.236, 11.733]], "sites_fractional": [["O", 0.5126, 0.0373, 0.6829], ["O", 0.5843, 0.4183, 0.5104], ["O", 0.963, 0.928, 0.2517], ["O", 0.3487, 0.5129, 0.4755], ["Ge", 0.7441, 0.671, 0.3098], ["Ge", 0.05, 0.9914, 0.5041], ["Ge", 0.2385, 0.6425, 0.7798], ["Ge", 0.7041, 0.9616, 0.9929], ["O", 0.5513, 0.4109, 0.2537], ["O", 0.6716, 0.6025, 0.4064], ["O", 0.0755, 0.4471, 0.5756], ["Ge", 0.5771, 0.7522, 0.5979], ["O", 0.3016, 0.6864, 0.655], ["O", 0.9217, 0.6979, 0.9327], ["O", 0.6262, 0.8433, 0.5013], ["Si", 0.6789, 0.2101, 0.6652], ["Ge", 0.5549, 0.0605, 0.8197], ["O", 0.7402, 0.5351, 0.8007], ["O", 0.3861, 0.9288, 0.5269], ["Ge", 0.243, 0.6995, 0.1924], ["O", 0.5574, 0.0032, 0.3359], ["Ge", 0.9013, 0.1412, 0.6615], ["O", 0.241, 0.1512, 0.8727], ["Ge", 0.6904, 0.4083, 0.8161], ["O", 0.3199, 0.9537, 0.7769], ["O", 0.327, 0.8992, 0.3176], ["Ge", 0.6484, 0.9054, 0.3743], ["O", 0.9731, 0.879, 0.4782], ["O", 0.4416, 0.5504, 0.0839], ["O", 0.8559, 0.2062, 0.3345], ["O", 0.2152, 0.3013, 0.4859], ["O", 0.8832, 0.1687, 0.8087], ["O", 0.7832, 0.5154, 0.5793], ["Ge", 0.714, 0.7556, 0.1163], ["O", 0.4472, 0.5152, 0.6992], ["O", 0.6389, 0.9594, 0.8624], ["O", 0.4331, 0.2756, 0.454], ["O", 0.6852, 0.6961, 0.6664], ["O", 0.3413, 0.451, 0.9289], ["Ge", 0.918, 0.8246, 0.005], ["Si", 0.5793, 0.2926, 0.1794], ["Si", 0.5557, 0.2925, 0.4837], ["O", 0.5387, 0.1744, 0.2074], ["O", 0.5018, 0.6563, 0.5292], ["O", 0.3135, 0.0948, 0.404], ["O", 0.1077, 0.701, 0.7915], ["O", 0.7684, 0.121, 0.6156], ["O", 0.4318, 0.0046, 0.1559], ["Si", 0.774, 0.6019, 0.6871], ["O", 0.7296, 0.6231, 0.1673], ["Si", 0.1238, 0.3896, 0.4558], ["Ge", 0.262, 0.2299, 0.7559], ["O", 0.2279, 0.5038, 0.7413], ["O", 0.0319, 0.3308, 0.385], ["O", 0.0096, 0.4979, 0.8094], ["O", 0.4929, 0.8194, 0.7004], ["O", 0.4509, 0.0965, 0.9162], ["Si", 0.3001, 0.9675, 0.4334], ["Ge", 0.1101, 0.4355, 0.717], ["O", 0.7793, 0.4028, 0.3673], ["Si", 0.2914, 0.5208, 0.3535], ["Ge", 0.3947, 0.5898, 0.5889], ["Ge", 0.3187, 0.2062, 0.495], ["O", 0.3492, 0.4457, 0.2494], ["O", 0.8402, 0.9279, 0.9497], ["O", 0.0452, 0.8678, 0.0312], ["Si", 0.5416, 0.0436, 0.2043], ["O", 0.1833, 0.9501, 0.4982], ["O", 0.4969, 0.337, 0.0821], ["O", 0.6478, 0.2444, 0.3918], ["Ge", 0.3228, 0.0372, 0.9031], ["Ge", 0.8943, 0.8653, 0.36], ["O", 0.6459, 0.987, 0.1337], ["O", 0.6457, 0.1721, 0.7977], ["Ge", 0.4175, 0.9356, 0.668], ["O", 0.3222, 0.6533, 0.8975], ["O", 0.711, 0.2832, 0.1864], ["O", 0.5549, 0.406, 0.8523], ["Ge", 0.9627, 0.2196, 0.4253], ["Ge", 0.0803, 0.8856, 0.1745], ["O", 0.5732, 0.2232, 0.5962], ["Ge", 0.3136, 0.9311, 0.1642], ["Ge", 0.9835, 0.6387, 0.8091], ["Ge", 0.7668, 0.1949, 0.8956], ["O", 0.728, 0.3264, 0.6921], ["O", 0.8453, 0.7972, 0.1324], ["O", 0.8891, 0.6555, 0.7042], ["O", 0.1713, 0.4785, 0.3735], ["Ge", 0.7021, 0.4803, 0.469], ["O", 0.3255, 0.7895, 0.1256], ["O", 0.9984, 0.0374, 0.6413], ["Si", 0.3361, 0.5665, 0.0004], ["O", 0.9353, 0.2465, 0.5732], ["O", 0.2888, 0.6447, 0.3169], ["O", 0.7508, 0.3338, 0.9238], ["O", 0.0355, 0.0972, 0.4104], ["Ge", 0.4241, 0.4233, 0.8056], ["O", 0.1141, 0.7564, 0.2231], ["O", 0.2938, 0.1518, 0.6294], ["O", 0.1385, 0.3025, 0.75], ["O", 0.6591, 0.8127, 0.0039], ["Si", 0.4555, 0.4449, 0.1642], ["O", 0.2839, 0.9641, 0.0139], ["O", 0.3796, 0.3031, 0.75], ["Si", 0.7515, 0.2835, 0.3167], ["O", 0.8588, 0.7275, 0.3614], ["O", 0.7779, 0.95, 0.3771], ["O", 0.659, 0.7901, 0.2707], ["O", 0.7295, 0.1121, 0.999], ["O", 0.1759, 0.9782, 0.1998], ["O", 0.2348, 0.5916, 0.0896]]}, "run_times": ["r²SCAN and HSE06 on the channel's crystal in our DFT code (8 atoms): 8 s on 16 vCPUs (Intel Xeon).", "melt, quench and vibrations of the glass with PET-MAD, 6 runs (111 atoms): 1,515 to 1,641 s each on 4 vCPUs (AMD EPYC).", "r²SCAN relaxation of the glass in our DFT code, 6 runs (111 atoms): 100 to 684 s each on 16 vCPUs (AMD EPYC).", "levels of the glass in our DFT code, once with HSE06 and twice with dielectric-dependent PBE0, 6 runs (111 atoms): 326 to 715 s each on 16 vCPUs (AMD EPYC, Intel Xeon).", "melt and quench of the insulator on the channel with PET-MAD, 10 runs (288 atoms): 1,111 to 2,542 s each on 16 vCPUs (AMD EPYC).", "r²SCAN relaxation of the stack in our DFT code, 10 runs (384 atoms): 179 to 761 s each on 16 vCPUs (AMD EPYC, Intel Xeon)."]}